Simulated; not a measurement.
{"material": "amorphous Hf₀.₆Sc₀.₄O₁.₅₄N₀.₁₇ on GaN", "family": "amorphous insulators on GaN and silicon carbide", "design": {"channel": "GaN", "host": "Hf", "guest": "Sc", "share": 0.4, "nitrogen": 0.1}, "what": "one cell of amorphous Hf₀.₆Sc₀.₄O₁.₅₄N₀.₁₇", "formula": "Hf23Sc15N7O58", "method": "Quenched from the melt with the learned potential PET-MAD, which also gave the vibrations, and relaxed with its cell in r²SCAN (our DFT code). The gap with vibrations is from one snapshot, so its difference from the gap at rest is noisy. A gap is at Γ. It passes over one filled level for every 20 anions, and up to as many empty ones that are spread over fewer than ten atoms. The optical permittivity is from r²SCAN in VASP.", "check_against_measurements": {"summary": "Barriers for holes were compared with 18 photoemission values from three groups, mostly of simple oxides on GaN. A change of insulator within one group's values was 0.63 eV off, against 1.03 eV for predicting no change, but among the metal oxides alone it was hardly better than predicting no change. Barriers for electrons failed the same check (1.6 eV off, no better than no change), and oxynitrides, the interface's own dipole and the other properties are unchecked.", "properties": {"barrier for holes": {"bar": "missed, with an error in a change of 0.63 eV, where 0.5 was allowed and predicting no change gives 1.03", "least_change_taken_as_resolved": "0.65 eV"}}, "failed": {"barrier for electrons": "an error in a change of 1.63 eV, against a bar of 0.50 and 1.60 for predicting no change"}}, "known_limit": "Against 12 measured cases on GaN and SiC, ten of this method's conduction edges were within about 0.8 eV, as often high as low. MgO's was about 3 eV too low, and that of an oxide of Al and Ti 1.5 eV too high. So a change in the barrier for electrons between insulators was no better than predicting none.", "caveats": ["By our own rule, a cell is partly crystallised if its cations' strongest Bragg peak is over half a perfect crystal's. Glassy ones have 0.15 to 0.4 of it, and some lie between.", "The hybrid's gaps of these glasses can miss those of real films by about 2 eV either way. Silica's is 9.9 eV against a measured 8.9 (Afanas'ev and Stesmans, 2000), and MgO's barriers on GaN are 2.3 eV for holes and 0.1 for electrons, against a measured 1.2 and 2.8 (Supardan and colleagues, 2019)."], "quench_ps": 14.1, "partly_crystallised": false, "density_g_cm3": 7.169, "optical_permittivity_zz": 4.396, "gap_ev": {"r2scan": 3.895, "hse06": 4.867, "dielectric_dependent_pbe0": 5.426, "dielectric_dependent_pbe0_with_vibrations": 5.08}, "cations": {"Hf": {"anions_around": 6.174, "median_bond_angstrom": 2.115}, "Sc": {"anions_around": 6.133, "median_bond_angstrom": 2.127}}, "largest_force_left_ev_angstrom": 0.041, "structure_from_learned_potential": {"lattice_angstrom": [[11.027, 0.0, 0.0], [0.0, 11.027, 0.0], [0.0, 0.0, 11.027]], "sites_fractional": [["O", 0.6658, 0.9071, 0.5233], ["Hf", 0.5239, 0.3356, 0.4927], ["Hf", 0.4819, 0.3148, 0.9842], ["O", 0.5129, 0.1589, 0.5732], ["Hf", 0.7087, 0.8013, 0.6809], ["O", 0.8679, 0.4612, 0.5283], ["O", 0.1575, 0.8245, 0.7432], ["Hf", 0.79, 0.4493, 0.7145], ["O", 0.6219, 0.449, 0.609], ["O", 0.6983, 0.911, 0.053], ["Hf", 0.4167, 0.0279, 0.2025], ["O", 0.5643, 0.2053, 0.8615], ["O", 0.7901, 0.6284, 0.6849], ["O", 0.0329, 0.7955, 0.4708], ["Sc", 0.9803, 0.3937, 0.2267], ["Hf", 0.1747, 0.8575, 0.3693], ["O", 0.879, 0.8864, 0.6558], ["N", 0.5715, 0.6934, 0.5993], ["Hf", 0.1952, 0.2726, 0.0587], ["O", 0.4475, 0.462, 0.8793], ["O", 0.2864, 0.2067, 0.446], ["Hf", 0.6546, 0.8103, 0.2303], ["O", 0.5161, 0.2141, 0.3207], ["O", 0.8763, 0.2795, 0.3164], ["N", 0.5761, 0.697, 0.3515], ["O", 0.0283, 0.1887, 0.1306], ["O", 0.3535, 0.5968, 0.2023], ["O", 0.0661, 0.3045, 0.92], ["O", 0.1768, 0.093, 0.9618], ["O", 0.3095, 0.1045, 0.7169], ["Sc", 0.0625, 0.9138, 0.6318], ["Sc", 0.1224, 0.1529, 0.3595], ["Sc", 0.6518, 0.0825, 0.9713], ["N", 0.9812, 0.5705, 0.2865], ["O", 0.7628, 0.1538, 0.1141], ["O", 0.0281, 0.0713, 0.7266], ["O", 0.6377, 0.6565, 0.1024], ["Sc", 0.5403, 0.581, 0.7524], ["O", 0.3758, 0.7496, 0.9515], ["Hf", 0.0366, 0.5026, 0.9474], ["O", 0.3527, 0.3538, 0.1138], ["O", 0.143, 0.6828, 0.0039], ["O", 0.8288, 0.1188, 0.8939], ["O", 0.1454, 0.5344, 0.481], ["O", 0.1477, 0.7208, 0.2421], ["Sc", 0.8987, 0.2463, 0.0005], ["Hf", 0.5482, 0.8189, 0.9726], ["O", 0.1628, 0.3551, 0.3087], ["Sc", 0.2033, 0.5406, 0.2969], ["Hf", 0.9842, 0.7181, 0.1463], ["Hf", 0.2383, 0.7046, 0.8373], ["O", 0.6227, 0.7325, 0.834], ["Hf", 0.6739, 0.5938, 0.4823], ["Sc", 0.3537, 0.2858, 0.281], ["N", 0.725, 0.9768, 0.3049], ["Hf", 0.6157, 0.0683, 0.4297], ["O", 0.6246, 0.4528, 0.3605], ["O", 0.308, 0.766, 0.4391], ["Sc", 0.3455, 0.0578, 0.5395], ["Sc", 0.8401, 0.9882, 0.1581], ["O", 0.5073, 0.142, 0.0881], ["N", 0.2562, 0.1397, 0.202], ["O", 0.4389, 0.9237, 0.6285], ["O", 0.1529, 0.5383, 0.8148], ["Sc", 0.5264, 0.5508, 0.2344], ["Hf", 0.4767, 0.8108, 0.4877], ["O", 0.6907, 0.2435, 0.4459], ["O", 0.0541, 0.2569, 0.4934], ["Hf", 0.741, 0.518, 0.0139], ["O", 0.2594, 0.9092, 0.187], ["Hf", 0.1647, 0.173, 0.7941], ["Hf", 0.8706, 0.2624, 0.497], ["Sc", 0.8414, 0.8977, 0.4418], ["Hf", 0.8384, 0.0745, 0.7173], ["Hf", 0.9716, 0.6065, 0.4599], ["Hf", 0.1231, 0.0178, 0.1169], ["O", 0.3553, 0.6122, 0.7324], ["O", 0.813, 0.71, 0.4621], ["O", 0.8424, 0.7935, 0.2278], ["O", 0.6685, 0.4793, 0.8519], ["Hf", 0.213, 0.3637, 0.5125], ["O", 0.6804, 0.985, 0.7525], ["O", 0.5971, 0.4099, 0.1029], ["Sc", 0.4975, 0.0624, 0.7483], ["O", 0.9035, 0.6227, 0.0147], ["N", 0.4553, 0.9806, 0.3796], ["O", 0.38, 0.3817, 0.616], ["O", 0.5007, 0.9727, 0.9081], ["Hf", 0.3042, 0.4323, 0.7716], ["O", 0.4835, 0.8537, 0.1494], ["O", 0.8582, 0.0769, 0.5196], ["O", 0.8194, 0.2612, 0.6785], ["O", 0.0414, 0.9959, 0.2917], ["Sc", 0.2955, 0.7391, 0.1176], ["O", 0.1677, 0.3272, 0.689], ["O", 0.9932, 0.8961, 0.0752], ["Sc", 0.7095, 0.2942, 0.2328], ["O", 0.1731, 0.9973, 0.4937], ["O", 0.38, 0.4283, 0.3929], ["O", 0.3006, 0.2859, 0.8982], ["O", 0.8893, 0.4382, 0.865], ["O", 0.1176, 0.4438, 0.0994], ["N", 0.8388, 0.3917, 0.1038]]}, "structure_after_r2scan": {"lattice_angstrom": [[11.004, 0.116, -0.023], [0.116, 10.881, -0.056], [-0.023, -0.056, 11.232]], "sites_fractional": [["O", 0.664, 0.9068, 0.5188], ["Hf", 0.5198, 0.3371, 0.494], ["Hf", 0.4794, 0.3132, 0.9841], ["O", 0.5154, 0.162, 0.5702], ["Hf", 0.7159, 0.797, 0.6749], ["O", 0.8531, 0.4649, 0.521], ["O", 0.1521, 0.8223, 0.7584], ["Hf", 0.7887, 0.4513, 0.7172], ["O", 0.6212, 0.4464, 0.6061], ["O", 0.704, 0.9089, 0.0467], ["Hf", 0.4216, 0.0402, 0.2087], ["O", 0.5638, 0.2055, 0.8595], ["O", 0.8122, 0.6302, 0.7012], ["O", 0.0307, 0.7977, 0.4651], ["Sc", 0.984, 0.4107, 0.228], ["Hf", 0.1739, 0.8671, 0.3689], ["O", 0.8815, 0.8888, 0.6514], ["N", 0.5783, 0.687, 0.5938], ["Hf", 0.1974, 0.2704, 0.053], ["O", 0.4461, 0.4605, 0.877], ["O", 0.2717, 0.2031, 0.4395], ["Hf", 0.6534, 0.8158, 0.2271], ["O", 0.4951, 0.2035, 0.3178], ["O", 0.8959, 0.2719, 0.3133], ["N", 0.5853, 0.6979, 0.3463], ["O", 0.0317, 0.1828, 0.1273], ["O", 0.367, 0.5981, 0.2105], ["O", 0.0652, 0.2974, 0.9154], ["O", 0.1811, 0.0849, 0.96], ["O", 0.3132, 0.1066, 0.7158], ["Sc", 0.0657, 0.9047, 0.6343], ["Sc", 0.0962, 0.18, 0.3341], ["Sc", 0.6548, 0.0809, 0.9648], ["N", 0.9539, 0.5814, 0.2932], ["O", 0.7687, 0.1522, 0.1064], ["O", 0.0299, 0.0688, 0.7226], ["O", 0.6419, 0.6598, 0.0963], ["Sc", 0.5347, 0.5847, 0.7474], ["O", 0.376, 0.7479, 0.9596], ["Hf", 0.0336, 0.4998, 0.9461], ["O", 0.351, 0.3542, 0.1125], ["O", 0.1442, 0.6802, 0.0116], ["O", 0.8284, 0.1217, 0.8871], ["O", 0.1375, 0.5345, 0.4959], ["O", 0.1507, 0.7139, 0.2538], ["Sc", 0.9012, 0.2445, 0.9985], ["Hf", 0.5493, 0.8171, 0.9706], ["O", 0.1531, 0.3623, 0.3128], ["Sc", 0.2597, 0.5829, 0.358], ["Hf", 0.9856, 0.713, 0.1565], ["Hf", 0.2378, 0.7021, 0.8473], ["O", 0.6179, 0.7367, 0.8245], ["Hf", 0.6762, 0.5878, 0.4731], ["Sc", 0.3388, 0.2974, 0.2817], ["N", 0.7201, 0.9841, 0.2994], ["Hf", 0.6127, 0.0674, 0.4285], ["O", 0.6121, 0.4493, 0.3555], ["O", 0.3118, 0.7445, 0.4313], ["Sc", 0.344, 0.0621, 0.539], ["Sc", 0.8393, 0.9835, 0.1531], ["O", 0.5133, 0.1437, 0.0843], ["N", 0.2556, 0.1451, 0.1971], ["O", 0.4408, 0.9216, 0.6251], ["O", 0.1538, 0.5356, 0.8219], ["Sc", 0.5407, 0.5528, 0.2217], ["Hf", 0.4791, 0.8097, 0.4864], ["O", 0.6867, 0.2453, 0.4296], ["O", 0.0455, 0.2526, 0.4969], ["Hf", 0.7432, 0.5152, 0.0079], ["O", 0.2642, 0.9068, 0.1926], ["Hf", 0.1645, 0.1676, 0.7951], ["Hf", 0.8616, 0.2643, 0.4921], ["Sc", 0.8385, 0.8987, 0.4397], ["Hf", 0.8401, 0.0757, 0.7128], ["Hf", 0.9667, 0.611, 0.4632], ["Hf", 0.1304, 0.015, 0.1145], ["O", 0.3505, 0.6121, 0.7331], ["O", 0.808, 0.7156, 0.4825], ["O", 0.8445, 0.8016, 0.2337], ["O", 0.6655, 0.4866, 0.8455], ["Hf", 0.1996, 0.3555, 0.5182], ["O", 0.6832, 0.9853, 0.7453], ["O", 0.6007, 0.4111, 0.0934], ["Sc", 0.4997, 0.0607, 0.7451], ["O", 0.9041, 0.6201, 0.0226], ["N", 0.451, 0.9749, 0.3833], ["O", 0.3754, 0.3741, 0.6165], ["O", 0.5057, 0.9716, 0.9024], ["Hf", 0.3045, 0.428, 0.7707], ["O", 0.4912, 0.8669, 0.1458], ["O", 0.8457, 0.0779, 0.5164], ["O", 0.8235, 0.2645, 0.6731], ["O", 0.0549, 0.9991, 0.297], ["Sc", 0.2903, 0.732, 0.1215], ["O", 0.1631, 0.3236, 0.6927], ["O", 0.9976, 0.8942, 0.0863], ["Sc", 0.722, 0.2901, 0.2214], ["O", 0.188, 0.9711, 0.5143], ["O", 0.3685, 0.434, 0.4067], ["O", 0.3013, 0.2832, 0.8973], ["O", 0.8804, 0.4312, 0.8747], ["O", 0.1081, 0.4372, 0.0928], ["N", 0.8372, 0.3892, 0.1078]]}, "run_times": ["r²SCAN and HSE06 on the channel's crystal in our DFT code (4 atoms): 11 s on 16 vCPUs (Intel Xeon).", "melt, quench and vibrations of the glass with PET-MAD, 6 runs (103 atoms): 2,194 to 2,253 s each on 4 vCPUs (AMD EPYC).", "r²SCAN relaxation of the glass in our DFT code, 6 runs (103 atoms): 205 to 877 s each on 16 vCPUs (AMD EPYC, Intel Xeon).", "levels of the glass in our DFT code, once with HSE06 and twice with dielectric-dependent PBE0, 6 runs (103 atoms): 494 to 737 s each on 16 vCPUs (AMD EPYC, Intel Xeon).", "melt and quench of the insulator on the channel with PET-MAD, 10 runs (285 atoms): 763 to 2,072 s each on 16 vCPUs (AMD EPYC, Intel Xeon).", "r²SCAN relaxation of the stack in our DFT code, 10 runs (375 atoms): 367 to 863 s each on 16 vCPUs (AMD EPYC, Intel Xeon)."]}